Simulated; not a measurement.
{"formula": "CsLiHgS2", "space_group": "Cmme", "property": "doping limits", "method": {"name": "r²SCAN+rVV10 supercells of the charged native defects, at one k-point, corrected for their size, and set against HSE06's band edges", "program": "VASP 6.6.1, with our DFT code for the band edges and the permittivity, and pydefect 0.10.1 for the correction", "known_error": "Where two crystals' limits differed by 0.75 eV or more, the one with the lower value had reached the higher measured carrier density in 26 of 26 p-type pairs, mostly against three oxides, and 36 of 47 n-type ones, and in wide gaps the limits can be too hopeful by 0.7 eV or more."}, "notes": ["The limits are from vacancies of Cs, Li, Hg and S; interstitial Cs, Li, Hg and S; the antisites S on Cs, S on Li, S on Hg, Cs on S, Li on S, Hg on S, Hg on Cs, Hg on Li, Cs on Hg and Li on Hg. Net charges are in brackets, with any spin. With its electrons paired, each is taken at its usual charges, or, if it has none, at growing charges of both signs, up to one that is too great for it, and beyond 4 only as far as its ions' full charges lead. Unpaired electrons are tried where one of those states has a level for them. A listed state needn't be the defect's stable one anywhere in the gap, and at a high charge may include carriers that the host traps beside it. The supercell has 50 atoms, and its images lie 9.9 Å apart. There, at one mean-value k-point, away from Γ, VASP relaxed 83 defect structures with PBEsol, and then, with r²SCAN+rVV10, each defect's best at each charge that it held. A relaxation stops, often at its first step in the second functional, once it is predicted to gain under 4 meV more in the first or 8 meV in the second, and that gain is counted. One that runs out of steps may have up to 50 meV left. The size correction (after Kumagai and Oba) uses a static permittivity of 7.2 to 9.1 by axis.", "A limit is the Fermi level at which the first of these native defects costs nothing, and says nothing of whether a dopant dissolves or is shallow.", "The remaining notes are on the crystal's structure and ground state.", "The gap in r²SCAN+rVV10 is typically 20 to 30% too narrow, by our tests.", "With spin–orbit coupling a gap in r²SCAN+rVV10 is usually too narrow, so it needn't be nearer the real one than the gap without."], "caution": "The crystal's structure or ground state is in some doubt; see the notes after the results.", "values": {"host_band_gap_eV": 3.49, "p_type_limit_above_valence_band_eV": 0.79, "n_type_limit_below_conduction_band_eV": 1.27, "growth_for_these_limits": "the best for each doping"}, "structure": {"cell": {"a": 6.146, "b": 14.265, "c": 6.137}, "sites": [["Cs", "4g", 0, 0.25, 0.26], ["Li", "4a", 0.25, 0, 0], ["Hg", "4d", 0, 0, 0.5], ["S", "8m", 0, 0.1057, 0.7886]], "relaxed_in": "r²SCAN+rVV10", "starting_structure": "a guess, made by putting other elements into another crystal's structure, and relaxing or resizing it with learned potentials"}, "ground_state": {"method": "r²SCAN+rVV10", "program": "our DFT code", "energy_above_hull_meV_per_atom": 0, "magnetic_order": "none"}, "notes_on_the_results": {"notes": ["Aligned by the mean electrostatic potential, HSE06's valence-band top lies 0.43 eV below r²SCAN+rVV10's, and its conduction-band bottom 0.18 eV above r²SCAN+rVV10's, whose gap is 2.88 eV with the supercell's settings. These values leave out spin–orbit coupling, which narrows the ground state's gap by 0.20 eV. The chemical potentials are bounded by the crystal's competing phases, calculated in our DFT code with r²SCAN+rVV10 at 0 K. Any lower form of its own formula is ignored.", "p-type limit: 0.79 eV, counted from the valence-band top into the gap. With the Fermi level there, Hg on Li (+) costs nothing. This is in the growth that favours p-type doping most, with chemical potentials, counted from the elements at 0 K, of −1.94 eV for Cs, −2.06 eV for Li, −0.54 eV for Hg and −0.41 eV for S, in equilibrium with solid Li₂S from the Materials Project, solid Cs₂HgS₂ (structure by analogy) and solid Cs₂S₃ from the Materials Project. The limit depends on how stable solid Cs₂HgS₂ really is, for which only a predicted structure was used.", "In that growth, with the Fermi level at the valence-band top, the formation energies, in the order in which the donors would pin it, are −0.79 eV for Hg on Li (+), −0.14 eV for S on Hg (2+), −0.06 eV for interstitial Li (+), −0.05 eV for S on Hg (+, spin 1/2), −0.10 eV for Cs on S (3+), −0.01 eV for the S vacancy (2+), 0.04 eV for interstitial Hg (2+), 0.24 eV for Hg on S (2+), 0.66 eV for Li on S (3+), 0.69 eV for Cs on S (2+, spin 1/2), 1.31 eV for S on Li (3+), 1.03 eV for Li on S (2+, spin 1/2), 0.53 eV for the S vacancy (+, spin 1/2), 1.08 eV for S on Li (2+, spin 1/2), 0.90 eV for interstitial Cs (+), 0.91 eV for S on Li (+), 1.13 eV for Hg on S (+, spin 1/2), 1.21 eV for Hg on Cs (+), 1.26 eV for Li on S (+), 1.31 eV for interstitial Hg (+, spin 1/2), 1.34 eV for Cs on S (+) and 1.54 eV for S on Cs (+). Where a defect costs more at a greater charge, by these energies it never takes that charge with the Fermi level in the gap. Hg on Li (+) has 4 S at 2.61 Å and 2 Li at 3.15 Å, where Li had 4 S at 2.51 Å and 2 Li at 3.07 Å.", "n-type limit: 1.27 eV, counted from the conduction-band bottom into the gap. With the Fermi level there, the Hg vacancy (2−) costs nothing. This is in the growth that favours n-type doping most, with chemical potentials, counted from the elements at 0 K, of −1.67 eV for Cs, −1.79 eV for Li, 0.00 eV for Hg and −0.95 eV for S, in equilibrium with elemental Hg, solid Li₂S from the Materials Project and solid Cs₂HgS₂ (structure by analogy).", "In that growth, with the Fermi level at the conduction-band bottom, the formation energies, in the order in which the acceptors would pin it, are −2.54 eV for the Hg vacancy (2−), −0.76 eV for Li on Hg (−), −0.69 eV for the Li vacancy (−), −0.27 eV for the Cs vacancy (−), −0.77 eV for S on Cs (3−), −0.18 eV for the Hg vacancy (−, spin 1/2), −0.24 eV for Hg on S (2−), 0.08 eV for S on Li (3−), 0.38 eV for interstitial S (2−), 0.85 eV for S on Li (2−, spin 1/2), 0.87 eV for S on Cs (2−, spin 1/2), 0.94 eV for Li on S (2−, spin 1/2), 0.77 eV for Hg on S (−, spin 1/2), 0.91 eV for S on Li (−), 1.08 eV for Cs on Hg (−), 1.21 eV for S on Cs (−), 1.35 eV for Li on S (−), 1.45 eV for interstitial S (−, spin 1/2) and 1.58 eV for Cs on S (−). For the S vacancy (2−), S on Cs (4−), Cs on S (3−), Cs on S (2−), Li on S (3−), Hg on S (4−) and Hg on S (3−) there is only a rough estimate from PBEsol, by which each would pin the Fermi level later. Around the Hg vacancy (2−), one Hg atom nearby moves 1.5 Å, to lie between two empty sites, and then has 4 S at 2.62 Å and 2 Li at 3.00 Å, while 2 other Hg atoms move 1.0 to 1.1 Å towards the site.", "HSE06 often falls short in a gap this wide. DD-RSH-CAM, a hybrid whose exact exchange follows the crystal's screening in r²SCAN, puts the band edges 4.4 eV apart, by our DFT code and without spin–orbit coupling. With its edges in place of HSE06's, the same defects would give a p-type limit of 1.36 eV and an n-type limit of 1.62 eV. In our tests on four oxides and nitrides, published n-type limits lay within about 0.2 eV of DD-RSH-CAM's, and three p-type ones between the two hybrids'.", "S on Cs (3+), S on Cs (2+), S on Hg (4+), S on Hg (3+), Hg on S (4+) and Hg on S (3+) are left out, since each doesn't hold that charge here, and takes electrons from the valence band or from distant atoms. Whether a defect holds a charge was tested only in PBEsol or r²SCAN, so a state that is left out might be held with the Fermi level between r²SCAN's band edge and HSE06's.", "The remaining notes are on the crystal's structure and ground state.", "Learned potentials relaxed some other structures of this formula and put them higher, and DFT didn't calculate them, so one may still be lower."]}, "run_times": {"this_property": ["Our DFT code, r²SCAN single point, 2 runs (10 atoms): 8 s (36 k-points) and 15 s (144 k-points) on 4 vCPUs (Intel Xeon).", "Our DFT code, r²SCAN single point with band energies, 4 runs (10 atoms): from 5 s (90 k-points, bands at 4 k-points) to 22 s (36 k-points, bands at 64 k-points) on 4 vCPUs, summing to 54 s.", "Our DFT code, HSE06 single point with band energies (10 atoms, 36 k-points, bands at 4 k-points): 46 s on 16 vCPUs (AMD EPYC).", "Our DFT code, r²SCAN DFPT Γ-point phonons, permittivity and Born charges with their ground state (10 atoms, 36 k-points, further k-points of its own for the field's response): 15 s on 16 vCPUs (AMD EPYC).", "pydefect, finite-size charge corrections, 124 runs: 1 to 4 s each on 4 vCPUs, summing to 4.4 min.", "Our DFT code, r²SCAN DFPT permittivity and Born charges with their ground state (10 atoms, 36 k-points, further k-points of its own for the field's response): 19 s on 16 vCPUs (Intel Xeon).", "Our DFT code, RPA@r²SCAN dielectric matrix at one q-point with its ground state (10 atoms, 4 k-points, 1,122 empty bands, 150 eV screening cutoff): 19 s on 16 vCPUs (AMD EPYC).", "Our DFT code, DD-RSH-CAM single point (10 atoms, 36 k-points): 24 s on 16 vCPUs (AMD EPYC).", "Our DFT code, DD-RSH-CAM's screened stand-in single point with band energies (10 atoms, 36 k-points, bands at 4 k-points): 50 s on 16 vCPUs (AMD EPYC).", "Its runs, timed or not, include those on the perfect crystal, and any on an element, but not those behind its hull of competing phases."]}}